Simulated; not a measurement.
{"formula": "Na3VB6O13", "space_group": "P2_12_12_1", "property": "the gap in a hybrid whose share of exact exchange follows the crystal's screening", "method": {"name": "a dielectric-dependent hybrid, starting from the crystal as relaxed in r²SCAN", "program": "dft", "run_in": "DD-r²SCANH", "in_general": "DD-r²SCANH is r²SCAN with a share 1/ε∞ of exact exchange at every range. Elements beyond Ni bring spin–orbit coupling, except beside some lanthanides. Zero-point motion, narrowing wide gaps by up to 1 eV, is omitted. Allowing for both, over 39 solids (Riemelmoser et al., 2026, Nat. Commun. 17, 8323) its mean error was 0.1 eV for gaps under 4.5 eV and 0.4 above. HSE06 rivals it only below 2 eV. The DFT code gives the permittivity and the levels, and our own scripts find the band edges among them.", "caveats": ["This hybrid has no fitted number, but its authors chose r²SCAN as its base by agreement with measured band gaps, and this crystal may have been among those compared."]}, "notes": ["The DFT code calculated the crystal as relaxed in r²SCAN, with no atom moved, in the dielectric-dependent hybrid DD-r²SCANH, which here is r²SCAN with 38.0% exact exchange at every range."], "structure": {"cell": {"a": 7.657, "b": 10.181, "c": 12.463}, "sites": [["Na", "4a", 0.1306, 0.0046, 0.0196], ["Na", "4a", 0.2326, 0.291, 0.2638], ["Na", "4a", 0.243, 0.7261, 0.2621], ["V", "4a", 0.0502, 0.989, 0.7466], ["B", "4a", 0.0327, 0.6299, 0.0778], ["B", "4a", 0.033, 0.3707, 0.0767], ["B", "4a", 0.094, 0.0014, 0.2741], ["B", "4a", 0.1972, 0.2739, 0.5056], ["B", "4a", 0.1997, 0.7261, 0.5047], ["B", "4a", 0.2258, 0.5015, 0.9424], ["O", "4a", 0.0259, 0.8439, 0.8027], ["O", "4a", 0.0293, 0.1174, 0.3111], ["O", "4a", 0.0436, 0.0992, 0.8432], ["O", "4a", 0.0353, 0.8846, 0.3138], ["O", "4a", 0.1066, 0.8395, 0.497], ["O", "4a", 0.1117, 0.5003, 0.0414], ["O", "4a", 0.1138, 0.1574, 0.4916], ["O", "4a", 0.122, 0.5169, 0.8442], ["O", "4a", 0.1561, 0.3856, 0.4484], ["O", "4a", 0.1663, 0.7285, 0.0761], ["O", "4a", 0.1696, 0.2737, 0.0794], ["O", "4a", 0.1746, 0.6207, 0.4372], ["O", "4a", 0.2243, 0.0013, 0.1978]], "relaxed_in": "r²SCAN", "starting_structure": "a measured one from the Crystallography Open Database"}, "values": {"band_gap_by_DD-r²SCANH_in_eV": 7.49, "excess_of_the_least_direct_gap_over_the_band_gap_by_DD-r²SCANH_in_eV": 0, "electronic_permittivity_by_r²SCAN": 2.63}, "notes_on_the_results": {"notes": ["That share is the inverse of the electronic permittivity, which by perturbation theory in r²SCAN is 2.63, the mean of the principal values 2.58, 2.63 and 2.68.", "Band gap in DD-r²SCANH, without spin–orbit coupling: 7.49 eV, direct, at Γ."]}, "run_times": {"this_calculation": ["r²SCAN DFPT permittivity and Born charges with their ground state (92 atoms, 12 k-points, further k-points of its own for the field's response): 92 s on 16 vCPUs (Intel Xeon).", "r²SCAN-based global hybrid single point with band energies (92 atoms, 8 k-points, bands at 4 k-points): 7.5 min on 32 vCPUs (AMD EPYC).", "Together these used 4.4 vCPU-hours."]}}